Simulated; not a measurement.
{"film": "amorphous In–Ga–Zn oxide (In:Ga:Zn = 3:1:2)", "defect": "one added H", "method": "Plane-wave PAW DFT in VASP 6.6.1, with the potentials In_d, Ga_d_GW, Zn, O and H, at 450 eV, in a periodic amorphous cell of about 72 metal atoms, made self-consistent at the one k-point (¼, ¼, ¼). Each run begins with a rough one in PBEsol, which in a charged cell gives a BRMIX warning, as it starts from neutral atoms. Every run is a single point at a structure that r²SCAN relaxed in our DFT code, in a cell that a learned potential had quenched. A defect's structure is a minimum from a search about one site. It needn't be the lowest there, nor its charge the stable one. The cell has one defect for about 100 O, and a uniform background cancels any charge. Its O are matched to the perfect film's by the least movement, which also names any vacant site, and a distance from the defect is from the nearest of that site and its H. r²SCAN and LAK are meta-GGAs, and HSE06 is a screened hybrid. A shift is a core electron's binding energy, as XPS sees it, less its element's mean in the perfect cell. An initial-state shift has no hole, and is that of the depth of r²SCAN's 1s level, for the metals too. A shift with the hole comes from the cost in total energy of taking an electron from one atom's O 1s, In 3d, Ga 2p or Zn 2p shell and out of the cell, while the valence electrons relax, without spin, and the atoms and the other core electrons are held. That cost less the 1s level's depth is set against its mean over eight O, or two atoms of that metal, drawn at random from the perfect cell, and the difference is added to the initial-state shift. A defect's cell is aligned with the perfect one on the levels of the half of the atoms that lie furthest from the defect. The atoms described are any hydroxyl's O, the nearest metal to any H on metal and, where electrons are trapped, the nearby metal or pair of metals whose spheres gain most s electrons in r²SCAN. Beside an H, those must also match the metals that hold the electrons in our DFT code. If that leaves no O or no metal, the most changed one is added, which is that within 4 Å whose 1s level the defect moves most, up or down. In, Ga and Zn count as bonded to O within 2.65, 2.35 and 2.5 Å, and to H within 2.45, 2.2 and 2.25, and H to O within 1.3.", "film's_making": "The film is modelled by 7 cubic, periodic and stoichiometric cells of 168 atoms, with no surface and no hydrogen of their own. A learned potential cooled each from a melt, at 10 K/ps from 1,900 to 700 K, at no pressure. 1 more of this film's cells was dropped for beginning to crystallise. r²SCAN relaxed the cells to zero pressure, though a cube keeps a shear stress of about 1 GPa, and aged them: it put a vacancy (neutral, and +2) or a proton at each O, or a hydride beside each metal atom, relaxed, undid that and relaxed again, and kept any form that was over 0.04 eV lower with no O–O or metal–metal bond. A wider search can still find lower ones. A sputtered or ALD film isn't made so, and its structure may differ.", "known_errors": "An initial-state shift can have the wrong sign beside a defect: in our first 450 or so defects, r²SCAN's hole added 0.4 to 1.0 eV at a hydroxyl, and took 0.3 to 1.0 eV from a metal with trapped electrons, 0.2 ± 0.1 from a hydride's metal and 0.1 ± 0.2 from an O beside a vacancy. Beside a charged defect that was alone, with no free carriers, the shifts would be roughly 0.2 eV higher for each positive charge and lower for each negative one, which can be 100% of them, and that isn't added. The few drawn atoms leave the zero of the shifts with a hole unsure by about 0.04 eV, or 8% of a shift of 0.5 eV. In five defects' cells, a cutoff of 600 eV or four k-points moved r²SCAN's shifts by at most 0.01 eV, or 2% of their mean size. Between gases, such shifts were within about 5% of those of PySCF with all electrons, though each metal had only two or three gases. No larger cell was tried, and no second code has repeated a film.", "lab_check": "Against hydroxyls' measured O 1s shifts in eight crystalline hydroxides and oxyhydroxides, r²SCAN's were 14% (0.16 eV) off on average, mostly too small, which passes our bar of 25%. LAK's and HSE06's were 12% off. In amorphous InGaZnO₄, ZnGa₂O₄ and ZnAl₂O₄, seven separations of O 1s from a metal's line, less the same in that metal's own oxide, were 92% (0.23 eV) off in r²SCAN, which misses that bar, though the sources themselves scatter by 0.1 to 0.3 eV. The shifts of metal–metal bonds in GaSe and InSe had the right sign and were 33% too small, but are too few for a test. No shift at a vacancy or a hydride was checked.", "series": "XPS shifts: added H atoms in amorphous In–Ga–Zn oxide (In:Ga:Zn = 3:1:2)", "cell": {"name": "cell 6, site 90", "atoms_with_no_defect": "In36 Ga12 Zn24 O96", "side_Å": 12.86, "film's_density_g/cm³": 6.19}, "charge": "−1", "hydrogen_is": "a hydroxyl", "atoms_within_4_Å_of_the_defect_or_described_below,_by_their_numbers_in_this_cell,_xyz_in_Å": "H 168: 0.00 0.00 0.00; O 162: 0.36 0.89 -0.02; Ga 37: -2.23 -0.85 1.02; In 30: -0.47 0.56 2.56; In 26: 0.70 1.49 -2.13; Zn 55: -0.91 2.58 0.31; Zn 64: 2.47 1.06 0.70; O 90: 0.51 -0.53 -2.74; O 141: -3.02 -0.87 -0.69; O 103: 3.21 -0.57 -0.04; O 109: 1.66 1.29 2.64; O 81: 1.37 -2.63 1.63; O 131: 2.63 1.93 -1.13; O 137: 0.26 3.31 -1.08; Zn 66: 2.61 -2.46 0.19; O 132: -2.65 2.45 -0.45; O 100: -2.07 -2.71 1.41; O 136: -0.56 2.95 2.16; O 146: -0.34 -1.36 3.64; O 151: -1.28 1.77 -3.26", "about_this_form": ["Its H is bonded as at charge +1, and metals nearby trap the two further electrons. Except in Ga-rich films with no In, such forms nearly always lie over their site's form at +1 in HSE06, even with the Fermi level at the conduction edge.", "The film doesn't go back once this defect is undone, so its changes include a lasting rearrangement."], "atoms": [{"line": "O 1s of atom 162", "is": "a hydroxyl's O", "neighbours_(and_how_many_O_each_metal_has)": "Zn at 2.14 Å (4 O), In at 2.22 Å (6 O), Zn at 2.23 Å (5 O); H at 0.965 Å", "from_the_defect_Å": 0.97, "in_the_perfect_film": "Ga at 1.85 Å (4 O), Zn at 2.06 Å (4 O), In at 2.08 Å (5 O)", "moved_from_there_Å": 1.51, "initial-state_shift_in_r²SCAN_eV": 0.68, "of_which_the_change_from_the_perfect_film_eV": 0.48, "shift_with_the_hole_eV": {"r²SCAN": 1.24, "LAK": 1.31, "HSE06": 1.23}}, {"line": "Ga 2p of atom 37", "is": "a metal with a share of the trapped electrons", "neighbours": "O at 1.87, 1.88 and 1.91 Å; nearest metal In at 2.73 Å", "from_the_defect_Å": 2.6, "in_the_perfect_film": "O at 1.84, 1.85, 1.87 and 1.88 Å; nearest metal In at 3.10 Å", "moved_from_there_Å": 0.21, "s_electrons_gained_in_r²SCAN": 0.1, "initial-state_shift_in_r²SCAN_eV": 0.33, "of_which_the_change_from_the_perfect_film_eV": 0.05, "shift_with_the_hole_eV": {"r²SCAN": -0.22, "LAK": -0.29, "HSE06": -0.22}}, {"line": "In 3d of atom 30", "is": "a metal with a share of the trapped electrons", "neighbours": "O at 2.16, 2.21, 2.25 and 2.43 Å; nearest metal Ga at 2.73 Å", "from_the_defect_Å": 2.66, "in_the_perfect_film": "O at 2.08, 2.10, 2.11, 2.18 and 2.31 Å; nearest metal Zn at 3.00 Å", "moved_from_there_Å": 0.29, "s_electrons_gained_in_r²SCAN": 0.09, "initial-state_shift_in_r²SCAN_eV": 0.53, "of_which_the_change_from_the_perfect_film_eV": 0.28, "shift_with_the_hole_eV": {"r²SCAN": -0.04, "LAK": 0.0, "HSE06": -0.08}}], "other_atoms_within_4_Å": {"columns": "the atom (and its neighbours), its distance from the defect in Å, its initial-state shift in r²SCAN, and the change in that from the perfect film, in eV", "rows": ["In 26 (6 O, was 5 O) 2.70 -0.24 -0.39", "Zn 55 (4 O) 2.75 0.24 0.22", "Zn 64 (5 O, was 4 O) 2.78 0.07 -0.25", "O 90 (In3) 2.83 -0.20 -0.20", "O 141 (InGa2) 3.21 0.67 -0.07", "O 103 (GaZn3) 3.26 -0.34 -0.07", "O 109 (In2GaZn) 3.37 0.73 -0.27", "O 81 (In2Zn) 3.38 -0.15 -0.01", "O 131 (In2Zn2) 3.45 -0.47 -0.37", "O 137 (In2GaZn) 3.49 0.03 -0.16", "Zn 66 (4 O) 3.59 -0.33 0.02", "O 132 (GaZn2) 3.64 -0.04 0.22", "O 100 (In3Ga) 3.69 0.26 -0.15", "O 136 (In3Zn) 3.70 0.23 -0.06", "O 146 (In3Ga) 3.90 -0.18 -0.20", "O 151 (In3Zn) 3.93 -0.01 -0.07"]}, "initial-state_shifts_in_r²SCAN_of_the_cell's_95_O_other_than_a_hydroxyl's": {"mean_change_from_the_perfect_film_of_the_12_within_4_Å_eV": -0.12, "greatest_eV": {"here": 0.83, "at_the_same_sites_in_the_perfect_film": 1.0}, "number_over_+0.8_eV": {"here": 2, "at_the_same_sites_in_the_perfect_film": 3}}, "rough_addition_to_the_shifts_beside_the_defect_if_it_were_alone,_with_no_background_or_free_carriers,_as_a_point_charge_in_the_film's_calculated_static_permittivity_eV": -0.19, "mean_seconds_for_one_hole_on_16_vCPUs,_with_the_last_two_starting_from_r²SCAN's_orbitals": {"the start in PBEsol": 237, "r²SCAN": 388, "LAK": 639, "HSE06": 3090}, "run_times": ["r²SCAN ground state, with core levels and field gradients, in VASP, 2 runs (168 to 169 atoms): 788 to 914 s each on 16 vCPUs (AMD EPYC, Intel Xeon).", "single points with a core hole in r²SCAN, then LAK, then HSE06, in VASP, 3 runs (169 atoms): 4,113 to 4,583 s each on 16 vCPUs (AMD EPYC).", "LAK ground state, with core levels and field gradients, in VASP (169 atoms): 881 s on 16 vCPUs (AMD EPYC).", "HSE06 ground state, with core levels and field gradients, in VASP (169 atoms): 2,719 s on 16 vCPUs (AMD EPYC)."]}